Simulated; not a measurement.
{"formula": "Sr4PbCeO8", "space_group": "P2/m", "property": "effective masses", "method": {"name": "r²SCAN without spin–orbit coupling or phonons, as the bare bands' conductivity masses, averaged over each edge's carriers at 300 K", "program": "The DFT code and BoltzTraP2 26.3.1"}, "notes": ["A carrier's mass is the harmonic mean over directions.", "The distance to the next band is the least at one k-point, among the states within 0.1 eV of the edge.", "Coordinates of k are in the reciprocal axes of the conventional cell.", "The remaining notes are on the crystal's structure and ground state.", "The gap in r²SCAN is typically 20 to 30% too narrow, by our tests."], "caution": "Some of these results are doubtful; see the notes after them.", "structure": {"cell": {"a": 6.142, "b": 3.569, "c": 10.24, "beta": 91.4}, "sites": [["Sr", "2m", 0.0702, 0, 0.6848], ["Sr", "2m", 0.4312, 0, 0.176], ["Pb", "1b", 0, 0.5, 0], ["Ce", "1h", 0.5, 0.5, 0.5], ["O", "2m", 0.2229, 0, 0.9508], ["O", "2m", 0.2718, 0, 0.4538], ["O", "2n", 0.139, 0.5, 0.1912], ["O", "2n", 0.3635, 0.5, 0.6957]], "relaxed_in": "r²SCAN", "starting_structure": "a calculated one, made by putting other elements into a structure from the Materials Project or the Crystallography Open Database and relaxing it with the learned potential PET-OMat"}, "values": {"electron_mass_mₑ": 0.89, "electron_masses_by_direction_mₑ": {"along b": 0.54, "along a": 0.76, "along c": 5.0}, "electron_density_of_states_mass_mₑ": 1.0, "effective_density_of_conduction_states_at_300_K_per_cm3": 2.7e+19, "conduction_bottom_at": "Γ", "distance_to_the_next_conduction_band_eV": 0.44, "hole_mass_mₑ": 6.4, "hole_masses_by_direction_mₑ": {"at 2° from [10−1]": 3.6, "at 26° from [101]": 9.8, "along b": 11}, "hole_density_of_states_mass_mₑ": 5.9, "effective_density_of_valence_states_at_300_K_per_cm3": 3.6e+20, "valence_top_at": "zone-boundary point k = (0, 0.5, 0.5)", "distance_to_the_next_valence_band_eV": 0.15}, "ground_state": {"method": "r²SCAN", "program": "dft", "energy_above_hull_meV_per_atom": 3, "magnetic_order": "none"}, "notes_on_the_results": {"notes": ["The conduction band may be cerium's 4f, which r²SCAN misplaces."], "on_the_method": {"known_error": "We have no test on bands as narrow as its holes', whose masses depend strongly on the functional, and whose real carriers often hop as small polarons."}}, "run_times": {"this_property": ["r²SCAN single point with band energies, 5 runs (14 atoms, 48 k-points): from 6 s (bands at 72 k-points) to 12 s (bands at 320 k-points) on 16 vCPUs (AMD EPYC), summing to 53 s.", "BoltzTraP2, band interpolation and Boltzmann transport (14 atoms, 7 bands, 576 irreducible k-points): 8 s on 4 vCPUs (AMD EPYC).", "Together these used 15 vCPU-minutes."]}}